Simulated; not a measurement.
{"formula": "Na3FeF6", "space_group": "P2_1/c", "property": "phonon spectrum", "method": {"name": "harmonic phonons by finite displacements in r²SCAN+U", "program": "The DFT code for the forces and phonopy 4.13 for the interpolation, with our own scripts for the force constants and sums", "known_error": "In our tests of r²SCAN on magnetic insulators, mostly with a U, the highest optical frequency at Γ, without any longitudinal shift, was typically 1% from the measured one and at worst 35% (17 crystals), and the entropy, which lacks the spins' part, up to 22% too low (4)."}, "notes": ["The force constants are from frozen waves at 8 distinct wavevectors, on a superlattice that is at least 10 Å across.", "The LO–TO splitting is from Born charges and ε∞ found by perturbation theory with PBEsol+U, on the crystal as relaxed in PBEsol+U, with a U of 3.5 eV on Fe, so the longitudinal modes and the highest frequency are less sure than the rest.", "The optical frequencies at Γ are without the shift of the longitudinal modes.", "The sums over the modes are given whether or not the crystal survives to each temperature, and leave out anharmonicity, thermal expansion and the spins' part.", "An instability between the calculated wavevectors could be missed, as could a weak one to a uniform strain.", "The Debye temperature is that of a Debye spectrum with the same mean frequency, and can lie far from the usual one, which rests on the sound waves.", "The dispersion's lines are in the reciprocal axes of the conventional cell, and run from Γ up to the wave that doubles the primitive cell. A point with * is interpolated, which is least sure for the lowest branches, and can make a real mode imaginary. At ζ = 0 the longitudinal modes have their shift for that direction.", "Wavevectors q are in the reciprocal axes of the conventional cell.", "The remaining notes are on the crystal's structure and ground state.", "In our tests on five chlorides and bromides, the gap in r²SCAN with a U was up to 1.5 eV too narrow. We have tested no fluoride, whose gap may be several eV too narrow.", "r²SCAN+U can choose the wrong magnetic order, or give one to a crystal that really has none."], "caution": "The crystal's structure or ground state is in some doubt; see the notes after the results.", "values": {"has_imaginary_modes": false, "highest_frequency_cm-1": 568, "optical_frequencies_at_gamma_cm-1": [61, 66, 77, 86, 92, 117, 120, 129, 135, 141, 145, 147, 149, 151, 152, 166, 167, 168, 190, 193, 202, 204, 207, 207, 213, 219, 219, 229, 238, 245, 247, 261, 264, 268, 274, 277, 278, 283, 289, 298, 301, 306, 319, 320, 334, 378, 387, 391, 430, 452, 461, 466, 485, 496, 506, 522, 524], "highest_longitudinal_frequency_at_gamma_cm-1": 568, "frequencies_at_zone_boundary_cm-1": {"q = (1/2, 0, 0)": [40, 67, 67, 77, 80, 81, 89, 93, 106, 114, 114, 132, 135, 136, 140, 147, 152, 155, 171, 178, 184, 186, 190, 199, 200, 204, 208, 218, 223, 231, 240, 240, 242, 246, 258, 265, 275, 277, 282, 282, 286, 289, 290, 296, 316, 325, 325, 328, 390, 396, 405, 406, 454, 456, 458, 477, 530, 532, 542, 552], "q = (0, 0, 1/2)": [50, 50, 58, 58, 72, 72, 89, 89, 108, 108, 129, 129, 142, 142, 157, 157, 163, 163, 177, 177, 184, 184, 197, 197, 199, 199, 208, 208, 223, 223, 236, 236, 245, 245, 264, 264, 268, 268, 286, 286, 296, 296, 298, 298, 312, 312, 329, 329, 385, 385, 401, 401, 465, 465, 487, 487, 523, 523, 536, 536], "q = (1/2, 0, 1/2)": [58, 58, 69, 69, 84, 84, 98, 98, 106, 106, 113, 113, 131, 131, 140, 140, 162, 162, 169, 169, 179, 179, 191, 191, 213, 213, 223, 223, 229, 229, 232, 232, 241, 241, 261, 261, 266, 266, 283, 283, 292, 292, 295, 295, 318, 318, 330, 330, 392, 392, 404, 404, 458, 458, 477, 477, 528, 528, 544, 544], "q = (1/2, 1/2, 1/2)": [58, 58, 68, 68, 86, 86, 114, 114, 117, 117, 122, 122, 125, 125, 139, 139, 155, 155, 157, 157, 171, 171, 179, 179, 191, 191, 205, 205, 230, 230, 240, 240, 249, 249, 259, 259, 275, 275, 284, 284, 301, 301, 305, 305, 308, 308, 345, 345, 385, 385, 435, 435, 469, 469, 478, 478, 512, 512, 525, 525], "q = (0, 1/2, 0)": [60, 60, 72, 72, 86, 86, 96, 96, 109, 109, 116, 116, 132, 132, 148, 148, 158, 158, 177, 177, 182, 182, 197, 197, 206, 206, 216, 216, 223, 223, 236, 236, 246, 246, 258, 258, 269, 269, 283, 283, 294, 294, 299, 299, 312, 312, 323, 323, 389, 389, 407, 407, 470, 470, 475, 475, 526, 526, 540, 540], "q = (1/2, 1/2, 0)": [61, 61, 81, 81, 94, 94, 106, 106, 109, 109, 112, 112, 128, 128, 136, 136, 154, 154, 156, 156, 174, 174, 186, 186, 193, 193, 205, 205, 236, 236, 240, 240, 260, 260, 264, 264, 269, 269, 282, 282, 293, 293, 294, 294, 314, 314, 342, 342, 389, 389, 414, 414, 478, 478, 490, 490, 506, 506, 527, 527], "q = (0, 1/2, 1/2)": [62, 62, 67, 67, 82, 82, 96, 96, 107, 107, 120, 120, 147, 147, 154, 154, 157, 157, 164, 164, 180, 180, 205, 205, 212, 212, 218, 218, 225, 225, 232, 232, 247, 247, 250, 250, 277, 277, 280, 280, 295, 295, 298, 298, 308, 308, 325, 325, 390, 390, 409, 409, 454, 454, 473, 473, 529, 529, 547, 547]}, "dispersion_cm-1": {"(ζ, 0, 0)": {"ζ = 0": [0, 0, 0, 66, 67, 77, 86, 92, 117, 120, 129, 135, 141, 145, 147, 149, 151, 166, 167, 168, 172, 190, 198, 202, 204, 207, 208, 213, 219, 225, 229, 240, 245, 257, 261, 264, 271, 274, 277, 278, 289, 290, 298, 301, 319, 319, 334, 339, 378, 387, 391, 430, 456, 461, 477, 485, 506, 522, 524, 568], "ζ = 1/4*": [49, 49, 56, 69, 77, 88, 91, 97, 103, 108, 120, 122, 124, 143, 149, 149, 153, 162, 165, 172, 178, 187, 188, 192, 205, 210, 221, 222, 226, 228, 238, 240, 241, 247, 256, 266, 271, 272, 275, 279, 291, 292, 295, 301, 313, 318, 330, 336, 384, 394, 396, 415, 456, 462, 467, 490, 518, 526, 527, 561], "ζ = 1/2": [40, 67, 67, 77, 80, 81, 89, 93, 106, 114, 114, 132, 135, 136, 140, 147, 152, 155, 171, 178, 184, 186, 190, 199, 200, 204, 208, 218, 223, 231, 240, 240, 242, 246, 258, 265, 275, 277, 282, 282, 286, 289, 290, 296, 316, 325, 325, 328, 390, 396, 405, 406, 454, 456, 458, 477, 530, 532, 542, 552]}, "(0, ζ, 0)": {"ζ = 0": [0, 0, 0, 61, 69, 77, 86, 92, 120, 123, 129, 135, 141, 145, 148, 149, 152, 152, 166, 167, 174, 190, 193, 202, 204, 207, 211, 213, 219, 219, 229, 238, 246, 247, 264, 268, 272, 274, 278, 283, 289, 298, 301, 306, 310, 320, 325, 334, 378, 387, 391, 430, 452, 466, 484, 496, 505, 522, 524, 559], "ζ = 1/4*": [41, 43, 68, 74, 80, 82, 87, 92, 103, 113, 119, 120, 134, 141, 144, 153, 154, 161, 169, 177, 182, 188, 191, 196, 201, 205, 208, 215, 224, 227, 237, 241, 247, 253, 253, 265, 268, 271, 281, 287, 289, 291, 297, 305, 310, 321, 324, 327, 382, 395, 396, 412, 461, 468, 480, 494, 511, 525, 527, 554], "ζ = 1/2": [60, 60, 72, 72, 86, 86, 96, 96, 109, 109, 116, 116, 132, 132, 148, 148, 158, 158, 177, 177, 182, 182, 197, 197, 206, 206, 216, 216, 223, 223, 236, 236, 246, 246, 258, 258, 269, 269, 283, 283, 294, 294, 299, 299, 312, 312, 323, 323, 389, 389, 407, 407, 470, 470, 475, 475, 526, 526, 540, 540]}, "(0, 0, ζ)": {"ζ = 0": [0, 0, 0, 66, 77, 86, 89, 92, 117, 120, 135, 137, 141, 147, 147, 149, 151, 161, 166, 167, 168, 190, 202, 204, 205, 207, 213, 213, 219, 228, 229, 240, 245, 251, 261, 264, 274, 276, 277, 278, 289, 289, 298, 301, 319, 319, 324, 334, 378, 387, 391, 430, 461, 465, 485, 487, 506, 522, 524, 552], "ζ = 1/4*": [27, 31, 53, 65, 74, 75, 81, 92, 109, 125, 132, 133, 137, 149, 150, 153, 160, 160, 168, 171, 172, 190, 195, 200, 203, 205, 210, 215, 219, 228, 235, 236, 244, 248, 262, 266, 269, 270, 283, 283, 291, 293, 297, 300, 316, 316, 326, 332, 380, 390, 390, 418, 462, 465, 486, 488, 514, 523, 526, 548], "ζ = 1/2": [50, 50, 58, 58, 72, 72, 89, 89, 108, 108, 129, 129, 142, 142, 157, 157, 163, 163, 177, 177, 184, 184, 197, 197, 199, 199, 208, 208, 223, 223, 236, 236, 245, 245, 264, 264, 268, 268, 286, 286, 296, 296, 298, 298, 312, 312, 329, 329, 385, 385, 401, 401, 465, 465, 487, 487, 523, 523, 536, 536]}}, "density_of_states": {"bin_width_cm-1": 40, "percent_of_modes": [0, 7, 10, 11, 11, 11, 12, 12, 4, 4, 3, 5, 3, 6, 0]}, "mean_frequency_cm-1": 250, "mean_frequency_by_element_cm-1": {"Na": 193, "Fe": 285, "F": 272}, "debye_temperature_of_the_mean_frequency_K": 479, "widest_gap_cm-1": 33, "branch_groups": [{"branches": 48, "range_cm-1": [0, 345], "kinetic_energy_percent": {"F": 55, "Na": 37}}, {"branches": 4, "range_cm-1": [378, 435], "kinetic_energy_percent": {"F": 97}}, {"branches": 8, "range_cm-1": [452, 568], "kinetic_energy_percent": {"F": 73, "Fe": 25}}], "zero_point_energy_meV_per_atom": 46.4, "vibrational_free_energy_meV_per_atom": {"50 K": 46, "100 K": 44, "200 K": 30, "298 K": 8, "600 K": -101, "1000 K": -304}, "vibrational_entropy_J_per_K_mol_atoms": {"50 K": 2.1, "100 K": 7.4, "200 K": 17.9, "298 K": 26.0, "600 K": 42.2, "1000 K": 54.6}, "isochoric_heat_capacity_J_per_K_mol_atoms": {"50 K": 4.4, "100 K": 11.3, "200 K": 18.8, "298 K": 21.7, "600 K": 24.0, "1000 K": 24.6}, "isochoric_specific_heat_at_298_K_J_per_g_K": 0.907, "mean_on_site_force_constant_N_per_m": {"Na": 58, "Fe": 359, "F": 105}, "rms_displacement_along_one_axis_at_298_K_Å": {"Na": 0.131, "Fe": 0.089, "F": 0.133}, "rms_displacement_along_one_axis_at_0_K_Å": {"Na": 0.068, "Fe": 0.042, "F": 0.069}, "rms_displacement_by_axis_at_298_K_Å": {"Na": {"a": 0.127, "b": 0.116, "c": 0.146}, "Fe": {"a": 0.091, "b": 0.086, "c": 0.092}, "F": {"a": 0.132, "b": 0.127, "c": 0.14}}}, "structure": {"cell": {"a": 5.453, "b": 5.727, "c": 9.543, "beta": 124.14}, "sites": [["Na", "2a", 0, 0, 0], ["Na", "4e", 0.2237, 0.0622, 0.7437], ["Fe", "2d", 0.5, 0, 0.5], ["F", "4e", 0.1565, 0.1786, 0.4459], ["F", "4e", 0.2562, 0.7193, 0.4252], ["F", "4e", 0.3945, 0.0589, 0.2717]], "relaxed_in": "r²SCAN+U (U = 2.5 eV on Fe)", "starting_structure": "a measured one from the Crystallography Open Database"}, "ground_state": {"method": "r²SCAN+U", "program": "dft", "energy_above_hull_meV_per_atom": 0, "magnetic_order": "antiferromagnetic", "kind_of_order_is_decided_in_this_method": false}, "notes_on_the_results": {"notes": ["The zone's boundary is listed only where a wave doubles the cell. The softest mode there has 73% of its kinetic energy on F and 27% on Na. F moves furthest.", "The forces are those of its calculated antiferromagnetic order at 0 K.", "The remaining notes are on the crystal's structure and ground state.", "The crystal's relaxation began in space group P2_1 with 20 atoms in the primitive cell, and ended within 0.03 Å of the higher symmetry of space group P2_1/c.", "The magnetic order is undecided, since the lowest states are too close to rank with confidence."]}, "run_times": {"this_property": ["r²SCAN+U single point, 148 runs (spin-polarised): from 13 s (20 atoms, 48 k-points) to 38 s (40 atoms, 24 k-points) on 16 vCPUs, summing to 62 min.", "PBEsol+U single point (20 atoms, 36 k-points, spin-polarised): 27 s on 4 vCPUs (AMD EPYC).", "PBEsol+U single point (20 atoms, 150 k-points, spin-polarised): 18 s on 16 vCPUs (AMD EPYC).", "PBEsol+U relaxation (20 atoms, 36 k-points, spin-polarised, 7 steps): 25 s on 16 vCPUs (AMD EPYC).", "PBEsol+U single point with band energies, 2 runs (20 atoms, 150 k-points, spin-polarised): 26 s (bands at 46 k-points) and 34 s (bands at 143 k-points) on 16 vCPUs (AMD EPYC).", "PBEsol+U DFPT permittivity and Born charges with their ground state (20 atoms, 36 k-points, further k-points of its own for the field's response, spin-polarised): 40 s on 16 vCPUs (AMD EPYC).", "phonopy, phonon spectrum and thermal properties from given force constants (20 atoms): 8 s on 4 vCPUs (AMD EPYC).", "phonopy, phonon density of states from given force constants (20 atoms): 4 s on 4 vCPUs (AMD EPYC).", "phonopy, phonon dispersion from given force constants (20 atoms): 3 s on 4 vCPUs (AMD EPYC).", "Together these used 17 vCPU-hours."]}}